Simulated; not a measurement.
{"formula": "HgBeS2", "space_group": "Pna2_1", "property": "point defect", "of": {"defect": "Al on Be's site"}, "method": {"name": "r²SCAN supercell at one k-point, searched from several starting structures in PBEsol, corrected for its size, and set against HSE06's band edges", "program": "VASP 6.6.1, with our DFT code for the band edges and the permittivity, and pydefect 0.10.1 for the correction"}, "notes": ["Charges from +1 to −1 were calculated, in a supercell of 64 atoms whose images lie 11.8 Å apart. There, at one mean-value k-point, away from Γ, VASP relaxed twelve defect structures with PBEsol, and then, with r²SCAN, the best at each charge that the defect held. A relaxation stops, often at its first step in the second functional, once it is predicted to gain under 4 meV more in the first or 8 meV in the second, and that gain is counted. One that runs out of steps may have up to 50 meV left. The size correction (after Kumagai and Oba) uses a static permittivity of 12.7 to 13.5 by axis.", "The remaining notes are on the crystal's structure and ground state.", "The gap in r²SCAN is typically 20 to 30% too narrow, by our tests."], "caution": "Some of these results are doubtful; see the notes after them.", "values": {"host_band_gap_eV": 2.58, "stable_charges": [1, 0], "transition_levels": [{"charges": "+1/0", "above_valence_band_eV": 2.56, "below_conduction_band_eV": 0.02, "kind": "shallow donor"}], "formation_energy_with_fermi_level_at_valence_band_top_eV": {"+1": -1.43, "0": 1.12, "-1": 3.96}, "formation_energy_with_fermi_level_in_mid_gap_eV": -0.14, "growth_for_these_energies": {"favours_the_defect": "most", "chemical_potentials_from_elements_at_0_K_eV": {"Al": -2.5, "Be": -1.96}, "in_equilibrium_with": ["the phases into which the crystal would decompose, in its place", "elemental Hg", "solid BeS from the Materials Project", "solid HgS from the Materials Project", "solid HgAl₂S₄ from the Materials Project"]}}, "structure": {"cell": {"a": 6.446, "b": 7.65, "c": 6.249}, "sites": [["Hg", "4a", 0.0867, 0.1249, 0], ["Be", "4a", 0.0701, 0.6254, 0.0065], ["S", "4a", 0.0507, 0.5936, 0.6683], ["S", "4a", 0.1122, 0.1553, 0.5956]], "relaxed_in": "r²SCAN", "starting_structure": "a calculated one from the Alexandria database"}, "ground_state": {"method": "r²SCAN", "program": "our DFT code", "energy_above_hull_meV_per_atom": 44, "magnetic_order": "none"}, "notes_on_the_results": {"notes": ["Aligned by the mean electrostatic potential, HSE06's valence-band top lies 0.40 eV below r²SCAN's, and its conduction-band bottom 0.19 eV above r²SCAN's, whose gap is 1.99 eV with the supercell's settings. These values leave out spin–orbit coupling, which hardly changes the ground state's gap. Unless it is said below, a deep level stays put while those edges move, so its depth changes by that edge's shift.", "The level (+1/0) is shallow: no deeper state of its electron was found by a search that began in PBEsol, and a hydrogen-like model with a calculated band mass of 0.26 free-electron masses binds it by roughly 0.021 eV. No negative state was found to be stable in the gap (though the crossing (+1/−1) lies only 0.12 eV inside the conduction band).", "At a charge of +1, it has 4 S at 2.23 Å, where Be had 4 S at 2.11 to 2.13 Å.", "At a charge of −1 it or the atoms near it can rearrange, but the best such structure that was found misses being stable by 0.26 eV where it comes nearest: it has 4 S at 2.22 to 2.48 Å and 1 Hg at 2.65 Å, where Be had 4 S at 2.11 to 2.13 Å, and lies 0.4 Å off the site, and one S atom has moved 1.1 Å off its site.", "These energies put the crystal 44 meV per atom above its competing phases of other formulas, so it is taken as level with them, which narrows the chemical potentials' range or fixes them.", "With the Fermi level less than 1.43 eV above the valence-band top its energy is below zero, so it would form until it had pushed the Fermi level back.", "Only the nearest neighbours are listed, so longer bonds may be left out. HSE06 often makes so wide a gap too narrow, by a few tenths of an eV or, in the widest, by over 2 eV, so levels may lie further from one edge or both than is given, and one just inside the true gap may be missed. The edges' error also passes into the formation energies of charged states, and of those with a shallow or localised carrier."], "on_the_method": {"known_error": "Twenty donors' levels were 0.15 eV from measured ones on average, but the seven deeper than 0.1 eV were 0.4 off and the worst 1.4; formation energies were 0.5 eV off for Schottky and Frenkel pairs, nearly all in halides, and a like calculation of neutral oxygen vacancies was 0.8 eV off."}}, "run_times": {"this_property": ["Our DFT code, r²SCAN single point (16 atoms, 36 k-points): 13 s on 4 vCPUs (AMD EPYC).", "Our DFT code, HSE06 single point (16 atoms, 36 k-points): 59 s on 16 vCPUs (AMD EPYC).", "Our DFT code, r²SCAN single point with band energies (16 atoms, 64 k-points, bands at 4 k-points): 16 s on 4 vCPUs (AMD EPYC).", "Our DFT code, r²SCAN DFPT Γ-point phonons, permittivity and Born charges with their ground state (16 atoms, 54 k-points, further k-points of its own for the field's response): 54 s on 16 vCPUs (AMD EPYC).", "pydefect, finite-size charge corrections, 16 runs: 2 s each on 4 vCPUs, summing to 32 s.", "Its runs, timed or not, include those on the perfect crystal, and any on an element, but not those behind its hull of competing phases."]}}